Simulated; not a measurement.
{"formula": "In3AsS3", "space_group": "Cm", "property": "Raman spectrum", "method": {"name": "harmonic modes at Γ, from force constants by displacements in r²SCAN+rVV10, and Born charges and Raman tensors by perturbation theory in r²SCAN, with Placzek's formula for a powder's areas at 532 nm and 300 K, off resonance", "program": "The DFT code, with our own scripts for the modes, their symmetries and their areas", "known_error": "In our tests on 40 insulators, half of 110 measured Raman lines were met within 1.4%, and nine in ten within 7%; the line of largest area was the one that is measured strongest in 8 of 10 crystals (whose spectra we took from memory), and no efficiency was set against a measured one."}, "notes": ["Strongest means of largest area. Widths aren't calculated, and a narrow line may stand taller.", "Only a few kinds of bond are examined in naming a mode's motion, so it may also stretch others.", "Stability away from Γ wasn't calculated."], "caution": "Some of these results are doubtful; see the notes after them.", "structure": {"cell": {"a": 13.635, "b": 4.058, "c": 7.06, "beta": 101.59}, "sites": [["In", "2a", 0, 0, 0], ["In", "2a", 0.2192, 0, 0.7627], ["In", "2a", 0.4801, 0, 0.4857], ["As", "2a", 0.4142, 0, 0.8036], ["S", "2a", 0.1797, 0, 0.0798], ["S", "2a", 0.6669, 0, 0.5459], ["S", "2a", 0.917, 0, 0.2902]], "relaxed_in": "r²SCAN+rVV10", "starting_structure": "a calculated one, made by putting other elements into a structure from the Materials Project or the Crystallography Open Database and relaxing it with the learned potential PET-OMat"}, "values": {"lines_allowed_by_symmetry": 18, "strongest_line_cm-1": 147, "strongest_line_percent_of_area": 32, "strongest_line_efficiency_1e-9_per_cm_per_sr": 2200, "total_efficiency_1e-9_per_cm_per_sr": 6800, "lines": [{"frequency_cm-1": 30, "symmetry": "A″", "area_percent_of_strongest": null, "kinetic_energy_and_motion": "In 44%, S 43%"}, {"frequency_cm-1": 52, "symmetry": "A′", "area_percent_of_strongest": 11, "kinetic_energy_and_motion": "In 69%, S 25%"}, {"frequency_cm-1": 56, "symmetry": "A″", "area_percent_of_strongest": 20, "kinetic_energy_and_motion": "S 58%, In 38%"}, {"frequency_cm-1": 62, "symmetry": "A″", "area_percent_of_strongest": 7, "kinetic_energy_and_motion": "In 84%"}, {"frequency_cm-1": 74, "symmetry": "A′", "area_percent_of_strongest": 30, "kinetic_energy_and_motion": "In 79%, S 17%"}, {"frequency_cm-1": 104, "symmetry": "A′", "area_percent_of_strongest": 48, "kinetic_energy_and_motion": "In 66%, S 25%"}, {"frequency_cm-1": 147, "symmetry": "A′", "area_percent_of_strongest": 100, "kinetic_energy_and_motion": "In 85%"}, {"frequency_cm-1": 209, "symmetry": "A′", "area_percent_of_strongest": 16, "kinetic_energy_and_motion": "As 43%, S 36%, In 20%"}, {"frequency_cm-1": 216, "symmetry": "A″", "area_percent_of_strongest": 4, "kinetic_energy_and_motion": "As 64%, In 35%"}, {"frequency_cm-1": 229, "symmetry": "A′", "area_percent_of_strongest": 14, "kinetic_energy_and_motion": "S 39%, As 37%, In 25%"}, {"frequency_cm-1": 232, "symmetry": "A′", "area_percent_of_strongest": 3, "kinetic_energy_and_motion": "As 36%, S 32%, In 31%"}, {"frequency_cm-1": 242, "symmetry": "A″", "area_percent_of_strongest": 3, "kinetic_energy_and_motion": "S 83%, In 16%; stretches In–S"}, {"frequency_cm-1": 243, "symmetry": "A′", "area_percent_of_strongest": 8, "kinetic_energy_and_motion": "S 43%, As 30%, In 28%"}, {"frequency_cm-1": 281, "symmetry": "A″", "area_percent_of_strongest": 3, "kinetic_energy_and_motion": "S 83%, In 16%; stretches In–S"}, {"frequency_cm-1": 287, "symmetry": "A′", "area_percent_of_strongest": 2, "kinetic_energy_and_motion": "S 90%; stretches In–S"}, {"frequency_cm-1": 298, "symmetry": "A′", "area_percent_of_strongest": 4, "kinetic_energy_and_motion": "S 84%; stretches In–S"}, {"frequency_cm-1": 328, "symmetry": "A′", "area_percent_of_strongest": 38, "kinetic_energy_and_motion": "S 75%, In 24%; stretches In–S"}, {"frequency_cm-1": 344, "symmetry": "A′", "area_percent_of_strongest": 5, "kinetic_energy_and_motion": "S 83%, In 17%; stretches In–S"}], "optical_modes_by_where_symmetry_allows_them": {"Raman and infrared": "12A′ + 6A″"}, "mean_electronic_permittivity": 6.64}, "ground_state": {"method": "r²SCAN+rVV10", "program": "dft", "energy_above_hull_meV_per_atom": 73, "magnetic_order": "none"}, "notes_on_the_results": {"notes": ["Its lines under 50 cm⁻¹ aren't counted among the strongest, in the shares or in the efficiencies. They lie close to the laser's own line, and their areas go nearly as the inverse square of an unsure frequency. As calculated, and in percent of the strongest line above 50 cm⁻¹, the area is 21 at 30 cm⁻¹.", "In the vibration at 147 cm⁻¹, with the largest move of an atom taken as 0.1 Å, the first-order changes of length include −0.01 to +0.02 Å for In–S (2.40 to 2.56 Å long, and changing most at 2.53) and −0.10 to −0.05 Å for In–As (2.58 to 2.62 Å long, and changing most at 2.62).", "For the three strongest lines above 50 cm⁻¹, the sites with at least 15% of the kinetic energy are: In2 (43%), In1 (25%) and In3 (17%) in the A′ line at 147 cm⁻¹; In1 (31%), S3 (24%), In2 (19%) and In3 (16%) in the A′ line at 104 cm⁻¹; S1 (68%) and In2 (15%) in the A′ line at 328 cm⁻¹. An element's sites are numbered in the structure's order.", "With a least direct gap of only 0.81 eV in r²SCAN+rVV10, the Raman strengths are rough, and in our test a gap of 1.2 eV gave ZnO the wrong strongest line. They grow fast as a gap narrows, so any error in the gap shows in them, and a laser of 2.33 eV that is near the real gap, or above it, gives other strengths, by resonance.", "Polar modes are given at their transverse frequencies, with only the Raman area that is scattered within about 15 cm⁻¹ of those. Their longitudinal and oblique waves scatter at other frequencies, up to 367 cm⁻¹, and are left out of the lines, the total and the shares.", "The remaining notes are on the crystal's structure and ground state.", "At its size, the gap in r²SCAN+rVV10 is typically 20 to 40% too narrow, by our tests, and can be under half the real one."]}, "run_times": {"this_property": ["r²SCAN+rVV10 finite-difference Γ-point phonons with their ground state, 2 runs (7 atoms): 93 s (128 k-points) and 3.3 min (432 k-points) on 16 vCPUs (AMD EPYC).", "r²SCAN DFPT permittivity and Born charges with their ground state (7 atoms, 128 k-points, further k-points of its own for the field's response): 1.7 min on 16 vCPUs (AMD EPYC).", "r²SCAN DFPT Raman tensors and χ⁽²⁾ with their ground state (7 atoms, 144 k-points, 1,008-point k-mesh for the density and further k-points of its own for the field's response): 10 min on 16 vCPUs (AMD EPYC).", "Together these used 4.5 vCPU-hours."]}}